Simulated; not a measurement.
{"formula": "Na2DyTmS4", "space_group": "P2/m", "property": "relaxed structure and formation energy", "method": {"name": "r²SCAN", "program": "our DFT code", "known_error": "On compounds of trivalent lanthanides with 4f in the core in our tests, it missed measured volumes by 1.5% and five formation enthalpies by 0.1 eV per atom on average. Its competing phases and elements may have used any of our builds. Put on one zero, their energies agreed within 0.13 meV per atom in nine of ten, but about one magnetic run in fifty ended in another state."}, "notes": ["A learned potential took the relaxation's first steps, and DFT finished it. No distortion of lower symmetry was looked for, except any that an order of spins or orbitals brings, so the crystal may be unstable against one.", "The hull is built from a list of measured and predicted phases of these elements, in the same method. Most of those were relaxed by a learned potential and then loosely by DFT, which in a few left the potential's cell as it was.", "A label such as Na1 counts that element's sites, in the structure's order.", "The formation energy is relative to bcc Na, hcp Dy (taken without spin, though weak 5d moments would lower that metal by about 20 meV per atom in r²SCAN with 4f frozen), hcp Tm (taken without spin, though weak 5d moments would lower that metal by about 25 meV per atom in r²SCAN with 4f frozen) and orthorhombic S₈.", "Our list of phases has no other structure of this formula, so none was compared.", "Dy and Tm are calculated as trivalent, with their 4f electrons held in the core, so those moments and levels are left out. Their PAW files are pslibrary's, regenerated with an added f projector that was set by agreement with VASP.", "Holding 4f in the core leaves false steps in formation energy from one lanthanide to the next. The energy above the hull mostly cancels these steps. A frozen 4f shell overstates the lanthanides' contraction. In our r²SCAN tests against measured cells, insulators' volumes were typically 2% too large with Pr or Nd and 1 to 2% too small with Dy to Tm, against 0.5% too large with Y, La or Lu. Tm's empty 4f level may really lie below the conduction band, and narrow the gap.", "The gap in r²SCAN is usually too narrow, unless a real 4f level lies inside it."], "values": {"formation_energy_eV_per_atom": -2.152, "energy_above_hull_meV_per_atom": 1, "band_gap_eV": 2.69, "gap_is_direct": true, "least_direct_gap_eV": 2.69, "density_g_per_cm3": 4.72, "volume_Å3_per_atom": 22.23, "magnetic_order_without_4f_moments": "none", "dimensions_of_bonding": 3, "is_polar": false, "nearest_neighbours_Å": {"Tm–S": 2.71, "Dy–S": 2.74, "Na–S": 2.89}, "neighbours": {"Na1": "6 S at 2.92 Å [NaS₆ octahedron, angles 85 to 95°]", "Na2": "6 S at 2.89 Å [NaS₆ octahedron, angles 85 to 95°]", "Dy": "6 S at 2.74 Å [DyS₆ octahedron, angles 87 to 93°]", "Tm": "6 S at 2.71 Å [TmS₆ octahedron, angles 87 to 93°]", "S1": "1 Tm at 2.71 Å, 2 Dy at 2.74 Å and 3 Na (2 at 2.89 and 1 at 2.92 Å)", "S2": "2 Tm at 2.71 Å, 1 Dy at 2.74 Å and 3 Na (1 at 2.89 and 2 at 2.92 Å)"}, "shortest_distances_of_other_pairs_Å": {"Na–Na": 3.94, "Dy–Dy": 3.94, "Tm–Tm": 3.94, "Dy–Tm": 3.94}, "lowest_mixture_of_other_formulas": [{"formula": "NaDyS2", "space_group": "R-3m", "share_of_atoms": 0.5, "formation_energy_eV_per_atom": -2.148, "structure_is_from": "the Materials Project"}, {"formula": "NaTmS2", "space_group": "R-3m", "share_of_atoms": 0.5, "formation_energy_eV_per_atom": -2.156, "structure_is_from": "the Materials Project"}], "energy_above_that_mixture_meV_per_atom": 1}, "structure": {"cell": {"a": 6.826, "b": 3.941, "c": 6.992, "beta": 108.99}, "sites": [["Na", "1a", 0, 0, 0], ["Na", "1e", 0.5, 0.5, 0], ["Dy", "1f", 0, 0.5, 0.5], ["Tm", "1g", 0.5, 0, 0.5], ["S", "2m", 0.2456, 0, 0.7274], ["S", "2n", 0.261, 0.5, 0.2741]], "relaxed_in": "r²SCAN", "before_relaxation": {"source": "a calculated one from the Alexandria database", "space_group": "P2/m", "cell": {"a": 6.853, "b": 3.957, "c": 7.062, "beta": 108.88}, "sites": [["Na", "1a", 0, 0, 0], ["Na", "1e", 0.5, 0.5, 0], ["Dy", "1f", 0, 0.5, 0.5], ["Tm", "1g", 0.5, 0, 0.5], ["S", "2m", 0.2449, 0, 0.7259], ["S", "2n", 0.2614, 0.5, 0.2755]]}}, "notes_on_the_results": {"notes": ["Through its 6 S, Na1 shares edges with 6 Na, 4 Dy and 2 Tm, and corners with 6 Tm. Through its 6 S, Na2 shares edges with 6 Na, 2 Dy and 4 Tm, and corners with 6 Dy. Through its 6 S, Dy shares edges with 6 Na, 2 Dy and 4 Tm, and corners with 6 Na. Through its 6 S, Tm shares edges with 6 Na, 4 Dy and 2 Tm, and corners with 6 Na.", "No moments survive from a start with parallel spins.", "The band gap is direct, at Γ. The conduction bands are as low at the zone-boundary point k = (0.5, 0.5, −0.5), to within 0.01 eV. Here k is in the reciprocal axes of the conventional cell."]}, "run_times": {"relaxation_and_ground_state": ["The learned potential PET-OMat, first guess at the structure, which DFT may not use (8 atoms): 7 s on 4 vCPUs (AMD EPYC).", "Our DFT code, r²SCAN single point, 2 runs (8 atoms): 15 s (54 k-points, spin-polarised) and 18 s (240 k-points) on 4 vCPUs (Intel Xeon).", "Our DFT code, r²SCAN relaxation (8 atoms, 54 k-points, 6 steps): 16 s on 4 vCPUs (Intel Xeon).", "Our DFT code, r²SCAN single point with band energies, 2 runs (8 atoms, 54 k-points): 11 s (bands at 18 k-points) and 15 s (bands at 127 k-points) on 4 vCPUs (Intel Xeon).", "Together these used 5.5 vCPU-minutes."]}}